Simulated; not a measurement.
{"formula": "YBiSe3", "space_group": "P2_1/m", "property": "point defect", "of": {"defect": "V on Y's site"}, "method": {"name": "HSE06 supercell at one k-point, with the atoms held where r²SCAN+rVV10 left them after a search in PBEsol, and corrected for its size", "program": "VASP 6.6.1, with our DFT code for the band gap and the permittivities, and pydefect 0.10.1 for the correction", "known_error": "Twelve levels of V to Ni in five semiconductors, none an oxide or halide, lay 0.2 eV too near the valence band on average and up to 0.75."}, "notes": ["Charges from +2 to −4 were calculated, in a supercell of 50 atoms whose images lie 10.9 Å apart. There, at one mean-value k-point, away from Γ, VASP relaxed 37 defect structures with PBEsol, and then, with r²SCAN+rVV10, the best at each charge that the defect held. A relaxation stops, often at its first step in the second functional, once it is predicted to gain under 4 meV more in the first or 8 meV in the second, and that gain is counted. One that runs out of steps may have up to 50 meV left. The size correction (after Kumagai and Oba) uses a static permittivity of 12 to 38 by axis.", "Where V has a partly filled d or f shell, its levels are less sure, since its structures and spins come from semilocal functionals, and a hybrid too can misplace such a shell.", "Only the nearest neighbours are listed, so longer bonds may be left out.", "The remaining notes are on the crystal's structure and ground state.", "Without spin–orbit coupling, the gap in r²SCAN+rVV10 of a compound of Pb, Bi or Po can be far wider than the real one, as it is in PbTe and Bi₂Te₃.", "With spin–orbit coupling a gap in r²SCAN+rVV10 is usually too narrow, so it needn't be nearer the real one than the gap without."], "values": {"host_band_gap_eV": 1.92, "stable_charges": [0, -1], "transition_levels": [{"charges": "0/-1", "above_valence_band_eV": 0.95, "below_conduction_band_eV": 0.97}]}, "structure": {"cell": {"a": 7.117, "b": 4.118, "c": 10.389, "beta": 100.81}, "sites": [["Y", "2e", 0.235, 0.25, 0.4784], ["Bi", "2e", 0.3505, 0.25, 0.8555], ["Se", "2e", 0.5559, 0.25, 0.3531], ["Se", "2e", 0.748, 0.25, -0.0154], ["Se", "2e", 0.9761, 0.25, 0.6638]], "relaxed_in": "r²SCAN+rVV10", "starting_structure": "a calculated one from the Alexandria database"}, "ground_state": {"method": "r²SCAN+rVV10", "program": "our DFT code", "energy_above_hull_meV_per_atom": 36, "magnetic_order": "none"}, "notes_on_the_results": {"notes": ["VASP then ran HSE06 on six of the defect's structures and on the perfect cell, with the atoms held. Those are the states that were stable in r²SCAN or might become so, with any other spin that lay lowest in PBEsol but that neither of the two could hold, and the hybrid hasn't tested any other charge. The valence-band top is the perfect cell's highest level, moved by r²SCAN's step from its k-point to the true top, and the gap of 1.9 eV is HSE06's by our DFT code. These values leave out spin–orbit coupling, which narrows the ground state's gap by 0.78 eV.", "As the Fermi level rises through the gap, the defect's charge goes from 0 to −1. (0/−1) lies 0.95 eV above the valence-band top and 0.97 eV below the conduction-band bottom. No positive state was found to be stable in the gap (though the crossing (+1/0) lies only 0.02 eV inside the valence band).", "Counting from the valence-band top, the study from r²SCAN+rVV10's energies, in the same gap, has (+1/0) at 0.27 eV; (0/−1) at 0.94 eV.", "At a charge of 0, with two unpaired electrons and 92% of the atoms' spin on one V, it has 6 Se at 2.57 to 2.78 Å, where Y had 6 Se at 2.80 to 2.92 Å. At a charge of −1, with three unpaired electrons and 95% of the atoms' spin on one V, it has 6 Se at 2.67 to 2.81 Å, where Y had 6 Se at 2.80 to 2.92 Å.", "In HSE06 some of the charge is in a band at a charge of −2 and −4, so those are left out."]}, "run_times": {"this_property": ["Our DFT code, r²SCAN single point, 2 runs (10 atoms): 10 s (36 k-points) and 18 s (144 k-points) on 4 vCPUs (AMD EPYC).", "Our DFT code, r²SCAN single point with band energies (10 atoms, 36 k-points, bands at 89 k-points): 8 s on 16 vCPUs (AMD EPYC).", "Our DFT code, r²SCAN single point with band energies, 2 runs (10 atoms, 36 k-points): 14 s (bands at 19 k-points) and 16 s (bands at 41 k-points) on 4 vCPUs (AMD EPYC).", "Our DFT code, HSE06 single point with band energies (10 atoms, 36 k-points, bands at 5 k-points): 2.4 min on 16 vCPUs (AMD EPYC).", "Our DFT code, r²SCAN single point with band energies (10 atoms, 72 k-points, bands at 4 k-points): 16 s on 4 vCPUs (AMD EPYC).", "Our DFT code, r²SCAN DFPT Γ-point phonons, permittivity and Born charges with their ground state (10 atoms, 48 k-points, further k-points of its own for the field's response): 1.7 min on 16 vCPUs (AMD EPYC).", "pydefect, finite-size charge corrections, 42 runs: 2 to 4 s each on 4 vCPUs, summing to 1.8 min.", "Its runs, timed or not, include those on the perfect crystal, and the semilocal search for the defect's structures."]}}